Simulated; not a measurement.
{"formula": "Bi2Ga4O9", "space_group": "Pbam", "property": "the elastic constants, and the bulk, shear and Young's moduli", "method": {"name": "small strains, starting from the crystal as relaxed in r²SCAN", "program": "our DFT code", "run_in": "r²SCAN", "as_run": ["Our DFT code strained the relaxed crystal, in r²SCAN."], "in_general": "The cell is strained slightly along each independent direction, its atoms are relaxed, and the elastic constants are read from the stresses, in the ground state's own method and magnetic order. The moduli are Hill's means for a dense polycrystal at 0 K. They say how a perfect crystal gives at first, and nothing of when it yields or breaks. Our DFT code, VASP or ABINIT gives the forces and stresses, and our own scripts fit the constants to them. Outside our DFT code they also relax the atoms, and they correct VASP's stress for its cutoff."}, "notes": ["Our DFT code strained the relaxed crystal, in r²SCAN."], "values": {"bulk_modulus_in_GPa": 104, "shear_modulus_in_GPa": 57, "Young's_modulus_in_GPa": 145}, "structure": {"cell": {"a": 7.965, "b": 8.311, "c": 5.906}, "sites": [["Bi", "4g", 0.1748, 0.3297, 0], ["Ga", "4e", 0, 0, 0.2582], ["Ga", "4h", 0.1493, 0.6632, 0.5], ["O", "2d", 0, 0.5, 0.5], ["O", "4g", 0.1473, 0.0685, 0], ["O", "4h", 0.1321, 0.0926, 0.5], ["O", "8i", 0.1301, 0.7929, 0.2433]], "relaxed_in": "r²SCAN", "starting_structure": "a measured one from the Crystallography Open Database"}, "notes_on_the_results": {"notes": ["Elastic constants in GPa (atoms relaxed under strains of about 1%, x along a and y in the plane of a and b): C₁₁ = 144, C₁₂ = 77.4, C₁₃ = 60.5, C₂₂ = 164, C₂₃ = 70.2, C₃₃ = 222, C₄₄ = 68.3, C₅₅ = 45.3, C₆₆ = 77.3.", "A polycrystal, by Hill's mean: bulk modulus 104 GPa, shear modulus 57.4 GPa, Young's modulus 145 GPa, Poisson's ratio 0.27."]}, "run_times": {"this_calculation": ["Our DFT code, r²SCAN relaxation in a fixed cell for the elastic constants, 7 runs (30 atoms, 48 k-points): from 9 s (1 step) to 2.0 min (5 steps) on 16 vCPUs, summing to 5.2 min."]}}